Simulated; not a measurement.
{"formula": "Rb4Tl2S5", "space_group": "P-1", "property": "relaxed structure and formation energy", "method": {"name": "r²SCAN+rVV10", "program": "dft"}, "notes": ["A learned potential took the relaxation's first steps, and DFT finished it. No distortion of lower symmetry was looked for, except any that an order of spins or orbitals brings, so the crystal may be unstable against one.", "The values with spin–orbit coupling rest on a further run, with no atom moved. All the others leave it out.", "The hull is built from a list of measured and predicted phases of these elements, in the same method. Most of those were relaxed by a learned potential and then loosely by DFT, which in a few left the potential's cell as it was.", "Without spin–orbit coupling, which lowers free atoms of Tl, Pb, Bi and Po, the cohesive energy is too high.", "A label such as Rb1 counts that element's sites, in the structure's order.", "The formation energy is relative to bcc Rb, hcp Tl and orthorhombic S₈.", "Our list of phases has no other structure of this formula, so none was compared.", "The gap in r²SCAN+rVV10 is typically 20 to 30% too narrow, by our tests."], "structure": {"cell": {"a": 7.534, "b": 9.355, "c": 10.999, "alpha": 73.41, "beta": 70.25, "gamma": 86.76}, "sites": [["Rb", "2i", 0.0102, 0.2906, 0.4077], ["Rb", "2i", 0.0445, 0.6793, 0.0473], ["Rb", "2i", 0.2633, 0.9748, 0.1665], ["Rb", "2i", 0.3854, 0.3133, 0.5879], ["Tl", "2i", 0.3775, 0.9036, 0.678], ["Tl", "2i", 0.4682, 0.5176, 0.1595], ["S", "2i", 0.2257, 0.021, 0.8576], ["S", "2i", 0.2291, 0.6175, 0.3248], ["S", "2i", 0.2764, 0.0206, 0.4639], ["S", "2i", 0.2956, 0.6215, 0.7326], ["S", "2i", 0.3154, 0.34, 0.0756]], "relaxed_in": "r²SCAN+rVV10", "before_relaxation": {"source": "a guess, made by putting other elements into another crystal's structure, and relaxing or resizing it with learned potentials", "space_group": "P-1", "cell": {"a": 7.689, "b": 9.448, "c": 11.02, "alpha": 73.18, "beta": 70.92, "gamma": 86.07}, "sites": [["Rb", "2i", 0.0113, 0.2912, 0.4129], ["Rb", "2i", 0.0437, 0.6836, 0.0461], ["Rb", "2i", 0.2797, 0.9752, 0.1608], ["Rb", "2i", 0.4059, 0.3091, 0.5907], ["Tl", "2i", 0.3714, 0.906, 0.6749], ["Tl", "2i", 0.4698, 0.511, 0.1597], ["S", "2i", 0.229, 0.0221, 0.8548], ["S", "2i", 0.2325, 0.6162, 0.318], ["S", "2i", 0.2849, 0.0199, 0.4555], ["S", "2i", 0.2964, 0.6257, 0.7297], ["S", "2i", 0.3192, 0.342, 0.0708]]}}, "values": {"formation_energy_eV_per_atom": -0.973, "energy_above_hull_meV_per_atom": 0, "cohesive_energy_eV_per_atom": 3.1, "band_gap_eV": 1.75, "gap_is_direct": true, "least_direct_gap_eV": 1.75, "density_g_per_cm3": 4.33, "volume_Å3_per_atom": 31.75, "magnetic_order": "none", "formation_energy_with_spin_orbit_eV_per_atom": -0.97, "band_gap_with_spin_orbit_eV": 1.76, "least_direct_gap_with_spin_orbit_eV": 1.76, "dimensions_of_bonding": 3, "is_polar": false, "nearest_neighbours_Å": {"Tl–S": 2.45, "Rb–S": 3.13}, "neighbours": {"Rb1": "6 S at 3.13 to 3.51 Å", "Rb2": "7 S at 3.35 to 3.67 Å", "Rb3": "6 S at 3.28 to 3.78 Å", "Rb4": "7 S at 3.32 to 3.96 Å, 1 Rb at 3.67 Å and 3 Tl (1 at 3.67, 1 at 3.91 and 1 at 4.03 Å) [1 more S at 4.45 Å]", "Tl1 and Tl2": "4 S at 2.45 to 2.64 Å [TlS₄, with angles of 90 to 128°]", "S1 and S2": "1 Tl at 2.45 Å and 6 Rb at 3.21 to 3.88 Å", "S3 and S4": "2 Tl at 2.56 to 2.64 Å (90 to 106° apart) and 5 Rb at 3.13 to 3.96 Å", "S5": "2 Tl at 2.56 and 2.60 Å (85° apart) and 4 Rb at 3.28 to 3.67 Å"}, "shortest_distances_of_other_pairs_Å": {"Tl–Tl": 3.49}, "lowest_mixture_of_other_formulas": [{"formula": "Rb3TlS3", "space_group": "C2/m", "share_of_atoms": 0.636, "formation_energy_eV_per_atom": -1.065, "structure_is_by_analogy": true}, {"formula": "RbTlS2", "space_group": "C2/c", "share_of_atoms": 0.364, "formation_energy_eV_per_atom": -0.799, "structure_is_from": "the Materials Project"}], "energy_above_that_mixture_meV_per_atom": -5}, "notes_on_the_results": {"notes": ["Through its 4 S, each Tl shares an edge with 1 Tl, and a corner with 1 Tl (Tl–S–Tl 106°). That count leaves out Rb.", "No moments survive from a start with parallel spins.", "The band gap is direct, at Γ."], "on_the_method": {"known_error": "On compounds with a large volume per atom in our tests, it missed measured formation enthalpies by 0.06 eV per atom and volumes by 1.7% on average. Its competing phases and elements may have used any of our builds. Put on one zero, their energies agreed within 0.13 meV per atom in nine of ten, but about one magnetic run in fifty ended in another state."}}, "run_times": {"relaxation_and_ground_state": ["The learned potential PET-MAD, first guess at the structure, which DFT may not use (22 atoms): 10 s on 4 vCPUs (AMD EPYC).", "r²SCAN+rVV10 single point, 2 runs (22 atoms): 18 s (60 k-points) and 22 s (18 k-points, spin-polarised) on 16 vCPUs (Intel Xeon).", "r²SCAN+rVV10 single point (22 atoms, 12 k-points): 23 s on 4 vCPUs (Intel Xeon).", "r²SCAN+rVV10 relaxation (22 atoms, 18 k-points, 6 steps): 22 s on 16 vCPUs (Intel Xeon).", "r²SCAN+rVV10 single point with band energies, 2 runs (22 atoms, 18 k-points): 16 s (bands at 15 k-points) and 30 s (bands at 85 k-points) on 16 vCPUs (Intel Xeon).", "r²SCAN+rVV10+SOC single point with band energies (22 atoms, 12 k-points, bands at 13 k-points): 22 s on 16 vCPUs (Intel Xeon).", "Together these used 37 vCPU-minutes."]}}